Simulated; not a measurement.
{"formula": "Rb3Cr(O2)4", "space_group": "I-42m", "property": "magnetic ordering temperature, exchange couplings and magnons", "method": {"name": "r²SCAN fit to collinear orders' energies, with a classical Monte Carlo", "program": "The DFT code and UppASD 6.0.2", "known_error": "On insulators in our tests, it came within a quarter of the measured ordering temperature for 8 of 17, and was mostly too high."}, "notes": ["These values belong to the calculated collinear order, which may well not be the real one, and another order would have others.", "The couplings are from the energies of collinear orders, with the relaxed crystal held. 6 runs were made, in cells of up to 24 atoms. The k-meshes have 30 to 36 points.", "The model leaves out anisotropy, which can hold a collinear order against a small gain.", "The Curie–Weiss temperature is much rougher than an ordering temperature, and can have the wrong sign where couplings compete.", "A coupling's neighbours are the number of such pairs that an atom of its first site has, on average.", "With the same couplings, quantum spins S would have mean-field and Curie–Weiss temperatures (S + 1)/S times as large as these classical ones.", "For Cr, Mn, Fe and Ni, r²SCAN's couplings are about 1.2 to 2.2 times too strong (judging by Alaei et al., arXiv:2504.15764). Classical spins order too low, which partly hides that in the temperature.", "The remaining notes are on the crystal's structure and ground state.", "r²SCAN can choose the wrong magnetic order, or give one to a crystal that really has none."], "caution": "Some of these results are doubtful; see the notes after them.", "values": {"curie_temperature_K": null, "mean_field_temperature_K": null, "curie_weiss_temperature_K": -0.75, "model_keeps_the_order": false, "magnon_bandwidth_meV": null, "mean_spins_with_what_they_induce_μB": {"Cr": 1.0}, "chief_couplings": [{"pair": "Cr–Cr", "distance_Å": 6.29, "neighbours": 8, "J_meV": -0.01}, {"pair": "Cr–Cr", "distance_Å": 6.98, "neighbours": 4, "J_meV": -0.02}, {"pair": "Cr–Cr", "distance_Å": 7.79, "neighbours": 2, "J_meV": -0.01}]}, "structure": {"cell": {"a": 6.979, "c": 7.793}, "sites": [["Rb", "2a", 0, 0, 0], ["Rb", "4d", 0, 0.5, 0.25], ["Cr", "2b", 0, 0, 0.5], ["O", "8i", 0.1288, 0.1288, 0.3245], ["O", "8i", 0.1976, 0.1976, 0.4862]], "relaxed_in": "r²SCAN", "starting_structure": "a calculated one from the Materials Cloud three-dimensional crystals database, as copied in the data set Massive Atomic Diversity"}, "ground_state": {"method": "r²SCAN", "program": "dft", "energy_above_hull_meV_per_atom": 231, "magnetic_order": "ferromagnetic", "kind_of_order_is_decided_in_this_method": false}, "notes_on_the_results": {"notes": ["They are fitted to E = −Σ J e·e over pairs of unit vectors, so a positive J favours parallel spins. There are 3 couplings, out to 7.8 Å, which take in those of longer bonds. They have as many terms as there are energies, so nothing tests the fit. One of the orders lies 0.14 meV per spin below the calculated order.", "All of one atom's couplings add up to: Cr −0.19 meV.", "Cooled in UppASD, the model ends in a spiral with a period of about 8.3 Å, 0.15 meV per spin below this order. In that state the Cr–Cr pairs at 6.29 Å that are parallel in this order have a mean cosine of 0.00, and the Cr–Cr pairs at 6.98 Å that are parallel in this order have a mean cosine of −1.00.", "In a classical Monte Carlo (UppASD) the cooled state orders at 0.26 K, against 0.40 K in mean field. Since that state isn't the collinear order that was calculated, neither of its temperatures is given as a value.", "The remaining notes are on the crystal's structure and ground state.", "The magnetic order is undecided, since the lowest states are too close to rank with confidence.", "The gap depends on the order: in r²SCAN and on the same k-points, another state, with opposed spins and no net moment, has a gap that is 0.06 eV wider.", "Without a U, the gap in r²SCAN of a compound with moments on an open d shell can be several times too narrow."]}, "run_times": {"this_property": ["r²SCAN single point, 2 runs (24 atoms, 30 k-points, spin-polarised): 6 to 11 s each on 16 vCPUs (AMD EPYC).", "r²SCAN single point, 4 runs (24 atoms, spin-polarised): from 29 s to 37 s (both of those: 36 k-points) on 4 vCPUs (AMD EPYC), summing to 2.2 min.", "UppASD, classical Heisenberg Monte Carlo temperature scan with the model's ground state (1 spin and 7 couplings per cell, supercells of some thousands of spins): 45 s on 16 vCPUs (AMD EPYC).", "Together these used 25 vCPU-minutes."]}}